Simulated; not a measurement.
{"formula": "Zn2NBr", "space_group": "Pna2_1", "property": "second-order optical susceptibility", "method": {"name": "r²SCAN perturbation theory to third order, for the electrons at low frequency with the ions held", "program": "The DFT code, with our own scripts for the figures over directions", "known_error": "In our tests on 17 crystals with gaps over 1.5 eV in r²SCAN, a main entry was typically 15% from the one measured with infrared light and at worst 3 times it, in NaNO₂, and small entries were far rougher."}, "notes": ["The response has local fields but no excitons, and keeps r²SCAN's own gap, which is about 2.5 eV on its k-mesh, though a mesh can miss the band edges.", "d is half of χ⁽²⁾, in Voigt's notation with x, y and z along a, b and c. Symmetry, and Kleinman's at low frequency, gives the entries that aren't listed, and all change sign in the inverted crystal.", "A powder's d is Kurtz and Perry's root mean square over orientations, which ignores phase matching. The largest d is a size, without its sign.", "Miller's ratio is the powder's d over the cube of the mean linear susceptibility.", "The remaining notes are on the crystal's structure and ground state.", "The gap in r²SCAN is typically 20 to 30% too narrow, by our tests."], "structure": {"cell": {"a": 6.207, "b": 7.639, "c": 6.087}, "sites": [["Zn", "4a", 0.0076, 0.0118, 0], ["Zn", "4a", 0.1252, 0.6789, 0.2236], ["N", "4a", 0.0726, 0.1275, 0.7384], ["Br", "4a", 0.0845, 0.6156, 0.7423]], "relaxed_in": "r²SCAN", "starting_structure": "a calculated one from the Materials Project"}, "values": {"powder_d_pm_per_V": 1.8, "largest_d_with_pump_and_harmonic_polarised_alike_pm_per_V": 3.58, "light_polarised_for_that_d": "along c", "d_pm_per_V": {"d33": -3.58, "d32": 1.8, "d31": 1.23}, "refractive_indices_for_light_polarised": {"along a": 2.166, "along b": 2.211, "along c": 2.225}, "miller_ratio_pm_per_V": 0.032}, "ground_state": {"method": "r²SCAN", "program": "dft", "energy_above_hull_meV_per_atom": 0, "magnetic_order": "none"}, "run_times": {"this_property": ["r²SCAN DFPT Raman tensors and χ⁽²⁾ with their ground state (16 atoms, 48 k-points, 180-point k-mesh for the density and further k-points of its own for the field's response): 3.4 min on 16 vCPUs (AMD EPYC)."]}}